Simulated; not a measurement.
{"formula": "AlN", "space_group": "F-43m", "property": "a calculation that gave no result", "of": {"calculation": "a search for hops in a learned potential", "settings": {"ion": "N", "by": "interstitial"}}, "method": {"name": "a search for hops in a learned potential, for the crystal as relaxed in r²SCAN", "program": "UPET 0.3.1, and the DFT code"}, "notes": ["The remaining notes are on the crystal's structure and ground state.", "The gap in r²SCAN is typically 20 to 30% too narrow, by our tests."], "caution": "The crystal's structure or ground state is in some doubt; see the notes after the results.", "structure": {"cell": {"a": 4.37}, "sites": [["Al", "4a", 0, 0, 0], ["N", "4c", 0.25, 0.25, 0.25]], "relaxed_in": "r²SCAN", "starting_structure": "a calculated one from the Materials Cloud three-dimensional crystals database, as copied in the data set Massive Atomic Diversity"}, "ground_state": {"method": "r²SCAN", "program": "dft", "energy_above_hull_meV_per_atom": 24, "magnetic_order": "none"}, "notes_on_the_results": {"notes": ["No barrier is given for interstitial N, since the learned potential PET-MAD lets the extra N bond to another, as a neutral atom would and an ion wouldn't, so it may have missed the ion's own hops. So DFT had no sound path to calculate. The search ran in the learned potential PET-MAD, in a supercell of 54 atoms that repeats every 9.3 Å, with the crystal's lattice held. The interstitial and its saddles were then relaxed again in a cell of 324 atoms (16.1 Å), whose energies are given. The potential has no notion of charge. The interstitial is at (0.10, 0.25, 0.25), with 2 Al at 1.83 Å and 1 N at 1.30 Å. Energies are counted from the interstitial's lowest form. The lowest hops are one of 0.65 Å along ⟨100⟩, with its saddle at 0.36 eV; one of 2.66 Å, at 1.64 eV; one in which 2 atoms move, but not in step, by 2.67 and 2.66 Å, at 1.65 eV; one of 2.67 Å, at 1.65 eV; one of 3.16 Å, at 1.65 eV. Of 24 candidate hops, 22 were followed to a saddle, and 7 of those proved to be several hops in a row. As the potential relaxes them, without DFT, the hops that it followed to a saddle cross the crystal in all three directions at 1.64 eV. That figure doesn't count as a value. Every barrier, place, length and energy here, but the perfect crystal's, comes from structures that the learned potential relaxed and DFT didn't. In the supercell the potential has 1.53 eV for the saddle that limits its own easiest path, and on the same structures, with no atom moved, a second potential, PET-OMat, has 1.73 eV.", "The remaining notes are on the crystal's structure and ground state.", "The crystal lies 24 meV per atom above another structure of this formula, a measured one (COD 9008860) in space group P6_3mc."]}, "run_times": {"this_calculation": ["The learned potential PET-MAD, relaxations and nudged elastic bands for an interstitial's hops, then single points of the smaller cell in PET-OMat (55 atoms, at least 22 paths, minima and saddles relaxed again with 325 atoms): 2.4 h on 16 vCPUs (AMD EPYC)."]}}